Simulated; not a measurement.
{"formula": "MgGaVO4", "space_group": "Imma", "property": "surface energy and band edges", "of": {"face": "(1 0 1)", "terminations": ["half a plane of O, with Ga at 0.62 Å beneath it as cut", "half a plane of O, with MgV2 at 1.15 Å beneath it as cut"]}, "method": {"name": "r²SCAN+U (U = 1 eV on V) on a slab, with HSE06 for the band edges that are marked so", "program": "dft", "known_error": "Magnets with a gap are untested, and on ten faces of other crystals ionisation energies were on average 0.8 eV too low in r²SCAN and 0.4 eV off in HSE06, and up to 1.7 and 1.1 too low. No slab in those tests had a U."}, "notes": ["The slab was started in the crystal's magnetic order, and no other was tried at the face.", "The moments are sizes, for each element's outermost atoms, however deep those lie. Each is within a sphere whose radius is about 0.4 of its atom's shortest bond, so a change in that bond at the face changes the value by that alone.", "The cut leaves half of one plane on each side, and a face that ends in a whole plane can have very different values.", "The cut breaks 10.0 V–O (1.98 to 2.05 Å), 6.7 Ga–O (1.86 to 1.88 Å) and 6.7 Mg–O (2.05 Å) bonds per nm², for the two new faces together.", "The slab's two sides differ, so its energy and stress are their means, and any pair of numbers is in the order of the terminations.", "The slab is bare and stoichiometric. A learned potential (PET-OMat) chose its cut and starting positions, from which r²SCAN+U relaxed it, with its middle held. A reconstruction may have been missed.", "The remaining notes are on the crystal's structure and ground state.", "In our tests on oxides, the gap in r²SCAN with a U missed measured ones by 0.5 eV on average, and was about as often too wide as too narrow.", "r²SCAN+U can choose the wrong magnetic order, or give one to a crystal that really has none."], "caution": "Some of these results are doubtful; see the notes after them.", "values": {"mean_surface_energy_J_per_m2": 1.91, "ionisation_energy_eV": [5.97, 5.79], "electron_affinity_eV": [4.52, 4.35], "ionisation_energy_hse06_eV": [6.86, 6.39], "electron_affinity_hse06_eV": [3.83, 3.36], "mean_tensile_surface_stress_averaged_over_directions_N_per_m": 1.6, "outer_atoms_move_out_from_slab_middle_A": [{"O": {"least": -0.44, "greatest": -0.02}}, {"O": {"least": -0.2, "greatest": -0.05}}], "moment_within_spheres_of_topmost_atoms_μB": [{"V": 1.48}, {"V": 1.43}], "their_moment_within_spheres_in_the_crystal_μB": [{"V": 1.5}, {"V": 1.5}]}, "structure": {"cell": {"a": 5.899, "b": 5.883, "c": 8.304}, "sites": [["Mg", "4c", 0.25, 0.25, 0.25], ["Ga", "4e", 0, 0.25, 0.6313], ["V", "4a", 0, 0, 0], ["O", "8h", 0, 0.0076, 0.238], ["O", "8i", 0.2418, 0.25, 0.0015]], "relaxed_in": "r²SCAN+U (U = 1 eV on V)", "starting_structure": "a calculated one from the Alexandria database", "slab": {"atoms": 84, "thickness_A": 28.9, "surface_cell": {"a": 5.88, "b": 5.88, "gamma": 120.0}}}, "ground_state": {"method": "r²SCAN+U", "program": "dft", "energy_above_hull_meV_per_atom": 0, "magnetic_order": "antiferromagnetic"}, "notes_on_the_results": {"notes": ["Those differ slightly, which adds to the error of any difference between the runs, and can by itself fail a check.", "Relaxing forms new V–O bonds of 1.91 Å in place of severed ones.", "It moves O atoms by up to 1.7 Å, so the values are of a face that has rearranged, and may no longer end as it was cut.", "In HSE06 the crystal and the slab may have their open shells in different states, so its band edges are less sure.", "In the slab's middle, the orbitals that have a U started from the crystal's own filling. Near its faces they went on from a thinner slab's, which had started from that too. The free atoms were slightly shaken. Some or all of the outer V ions ended in another filling than the crystal's. The outer ions' other fillings weren't searched, and one may lie lower.", "Another cut of this face, which the learned potential puts about as low or lower, wasn't calculated to the end or failed a check."]}, "run_times": {"this_property": ["The learned potential PET-OMat, first guess at the structure, which DFT may not use (28 atoms): 12 s on 4 vCPUs (AMD EPYC).", "The learned potential PET-OMat, screening and relaxations of candidate slabs, 4 runs: from 69 s (at most 96 atoms, 1 face) to 4.8 min (at most 200 atoms, 5 faces) on 16 vCPUs (Intel Xeon), summing to 12 min.", "r²SCAN+U single point, 2 runs (140 atoms, spin-polarised, cell with vacuum): 30 min (8 k-points) and 2.0 h (50 k-points) on 32 vCPUs.", "r²SCAN+U single point (84 atoms, 16 k-points, spin-polarised, cell with vacuum): 22 min on 16 vCPUs (Intel Xeon).", "r²SCAN+U single point, 26 runs (spin-polarised): from 7 s (28 atoms, 48 k-points) to 63 min (84 atoms, 100 k-points, cell with vacuum) on 16 vCPUs, summing to 3.3 h.", "r²SCAN+U single point, 2 runs (140 atoms, 50 k-points, spin-polarised, cell with vacuum): 27 to 45 min each on 32 vCPUs.", "r²SCAN+U relaxation in a fixed cell, 13 runs (spin-polarised): from 68 s (28 atoms, 48 k-points, 5 steps) to 23 min (140 atoms, 8 k-points, cell with vacuum, 9 steps) on 16 vCPUs, summing to 1.8 h.", "r²SCAN+U single point with band energies, 4 runs (spin-polarised, cell with vacuum): from 13 min (84 atoms, 25 k-points, bands at 38 k-points) to 26 min (140 atoms, 15 k-points, bands at 22 k-points) on 16 vCPUs (Intel Xeon), summing to 73 min.", "r²SCAN+U single point with band energies (28 atoms, 24 k-points, bands at 1 k-point, spin-polarised): 33 s on 4 vCPUs (Intel Xeon).", "HSE06 single point with band energies (28 atoms, 24 k-points, bands at 2 k-points, spin-polarised): 43 s on 16 vCPUs (AMD EPYC).", "HSE06 single point, 3 runs (84 atoms, 6 k-points, spin-polarised, cell with vacuum): 2.2 to 3.0 h each on 32 vCPUs (Intel Xeon), summing to 7.9 h.", "HSE06 single point (56 atoms, 9 k-points, spin-polarised, cell with vacuum): 40 min on 16 vCPUs (AMD EPYC).", "Together these used 492 vCPU-hours.", "These runs were for 6 cuts of its faces together."]}}